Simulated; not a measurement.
{"formula": "BaMg2IrGe", "space_group": "P4/mmm", "property": "Mössbauer parameters", "of": {"nucleus": "193Ir"}, "method": {"name": "r²SCAN", "program": "dft", "known_error": "These runs use the DFT code's usual PAW data, as the ground state did."}, "notes": ["The hyperfine field rests on the calculated magnetic order, leaves out its orbital and dipolar parts, which can be as large, and isn't given as a value. It has hardly been tested at this nucleus, and may be several times off.", "Spin–orbit coupling is left out, which can move the gradients at and beside Ir. In our tests it moved some heavy elements' by next to nothing, and Bi's in Bi₂Se₃ by over half.", "The gradients are those of the magnetic state, whose order, uneven filling of the orbitals or slight distortion can give a site a gradient or an asymmetry that the structure's symmetry forbids.", "The line was fitted to shifts from −2.26 to +0.26 mm/s, so one outside that range may be further off."], "caution": "The crystal's structure or ground state is in some doubt; see the notes after the results.", "structure": {"cell": {"a": 5.089, "c": 4.764}, "sites": [["Ba", "1a", 0, 0, 0], ["Mg", "2e", 0, 0.5, 0.5], ["Ir", "1d", 0.5, 0.5, 0.5], ["Ge", "1c", 0.5, 0.5, 0]], "relaxed_in": "r²SCAN", "starting_structure": "a calculated one from the Alexandria database"}, "values": {"sites": {"Ir": {"isomer_shift_mm_per_s": 0.38, "quadrupole_splitting_mm_per_s": -0.71, "Vzz_1e21_V_per_m2": -4.62, "asymmetry": 0, "Vzz_axis": "along c (towards a neighbouring Ge)", "contact_hyperfine_field_T": null}}}, "ground_state": {"method": "r²SCAN", "program": "dft", "energy_above_hull_meV_per_atom": 115, "magnetic_order": "ferromagnetic"}, "notes_on_the_results": {"notes": ["The parameters are for atoms at rest. Velocities are for the γ ray of 73 keV. The splitting has the sign of eQVzz, for the ground level's tabulated quadrupole moment Q of +751 mb (Stone, IAEA, INDC(NDS)-0833, 2021).", "At Ir the calculation gives a contact hyperfine field of +0.4 T, counted as positive along the crystal's net spin moment.", "By Löwdin's projections in the DFT code, Ir's d orbitals hold 8.46 electrons, and dxy + dx²−y² − (dxz + dyz)/2 − dz² is +0.43, with z along the axis of Vzz. These counts move charge from anions to cations, so they compare only between sites with like neighbours, and to about 0.03 electron. A positive imbalance makes Vzz more positive, but uneven p orbitals, which aren't counted, often outweigh it.", "The isomer shift is against Ir metal, from the density at the nucleus by a straight line that is fitted to the measured shifts of 7 sites. So few sites make the known error itself unsure, and five of them are complex ions, which we calculated in salts of our own choice.", "The remaining notes are on the crystal's structure and ground state.", "DFT often gives a metal weak moments that the real one lacks, so this one's may not be real."]}, "run_times": {"this_property": ["r²SCAN single point with electric field gradients (5 atoms, 3,168 k-points, spin-polarised): 97 s on 4 vCPUs (Intel Xeon).", "r²SCAN single point with electric field gradients on a coarser k-mesh as a check (5 atoms, 1,458 k-points, spin-polarised): 41 s on 4 vCPUs (Intel Xeon).", "r²SCAN single point (5 atoms, 686 k-points, spin-polarised): 82 s on 4 vCPUs (Intel Xeon).", "Together these used 15 vCPU-minutes."]}}